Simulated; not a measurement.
{"formula": "TiS3", "space_group": "P2_1/m", "property": "the electronic and static permittivities, Born charges and optical vibrations at Γ", "method": {"name": "the dielectric response, starting from the crystal as relaxed in HSE06", "program": "our DFT code", "run_in": "HSE06", "as_run": ["Our DFT code calculated the response to a field and the vibrations at Γ by perturbation theory in HSE06, for the relaxed crystal. The force constants come from a coarser k-mesh than usual, and are corrected by the change that r²SCAN shows between the two."], "by_quantity": ["birefringence: HSE06, of the electrons alone, at long wavelengths; in size", "refractive index: HSE06, of the electrons alone, at long wavelengths"], "in_general": "Perturbation theory gives the electronic permittivity and, except in most magnets, the Born charges. Where it can't take the ground state's functional, another stands in. Harmonic vibrations give the ions' part. Against measurements, r²SCAN's electronic permittivity was typically 5% off (HSE06's 2%), at worst 31% high or 66% low, and the top frequency 3%. Across 120 crystals, r²SCAN's static permittivity was typically 4% off below 20, and 21% above. Our DFT code gives the electrons' response and force constants. A repeat uses VASP. Our own scripts take slopes where runs give only forces or Berry phases, impose symmetry and sum rules, find the modes, and apply Gonze and Lee's formulas."}, "notes": ["Our DFT code calculated the response to a field and the vibrations at Γ by perturbation theory in HSE06, for the relaxed crystal. The force constants come from a coarser k-mesh than usual, and are corrected by the change that r²SCAN shows between the two."], "structure": {"cell": {"a": 5.004, "b": 3.397, "c": 9.488, "beta": 96.43}, "sites": [["Ti", "2e", 0.2201, 0.25, 0.3594], ["S", "2e", 0.0156, 0.25, 0.7984], ["S", "2e", 0.6107, 0.25, 0.798], ["S", "2e", 0.7403, 0.25, 0.4543]], "relaxed_in": "HSE06", "starting_structure": "a measured one from the Crystallography Open Database"}, "values": {"electronic_permittivity": 7.56, "static_permittivity": 10.8, "refractive_index": 2.75, "birefringence": 1.077, "lowest_optical_vibration_at_Γ_in_cm⁻¹": 78, "highest_vibration_at_Γ_without_the_longitudinal_shift_in_cm⁻¹": 591, "highest_vibration_at_Γ_with_the_longitudinal_shift_in_cm⁻¹": 592}, "notes_on_the_results": {"notes": ["Electronic permittivity ε∞, with the ions held: 10.06 along b, and from 4.39 to 8.23 in the plane of a and c, with a mean of 7.56. Well below the gap and above the vibrations, the mean gives a refractive index of 2.750, and the birefringence is 1.077. Light that passes straight through the layers has indices of 2.869 and 3.172, which differ by 0.303.", "Born charges in e, as means over directions: Ti +3.06 (principal values +1.19, +2.39 and +5.59), S1 −0.70 (principal values −1.58, −0.67 and +0.16), S2 −0.67 (principal values −1.58, −0.63 and +0.20), S3 −1.69 (principal values −2.43, −1.97 and −0.67).", "Static permittivity, with the ions free and the cell held: 17.4 along b, and from 4.58 to 10.4 in the plane of a and c, with a mean of 10.8. For a field straight across the layers it is 4.58. Of the 3.22 that the ions add to the mean, 2.43 comes from the vibration at 289 cm⁻¹ (kinetic energy 65% Ti and 35% S), 0.39 from that at 206 cm⁻¹ (98% S) and 0.30 from that at 333 cm⁻¹ (58% Ti and 42% S). The polar vibrations' mean frequency, weighted by what each adds and taken over inverse squares, is 277 cm⁻¹. That leaves out those under 206 cm⁻¹, which together add only 0.02.", "Optical vibrations at Γ, without the longitudinal shift, run from 78 to 591 cm⁻¹, and number 21. The lowest one's kinetic energy is 90% S and 10% Ti, and the highest one's 98% S. With the field that a long polar wave brings, the highest frequency in any direction is 592 cm⁻¹."]}, "run_times": {"this_calculation": ["Our DFT code, HSE06 DFPT Γ-point phonons with their ground state (8 atoms, 40 k-points): 1.8 min on 16 vCPUs (AMD EPYC).", "Our DFT code, r²SCAN DFPT Γ-point phonons with their ground state, 2 runs (8 atoms): 7 s (40 k-points) and 56 s (252 k-points) on 16 vCPUs.", "Our DFT code, HSE06 single point (8 atoms, 60 k-points): 28 s on 16 vCPUs (Intel Xeon).", "Our DFT code, HSE06 DFPT permittivity and Born charges with their ground state (8 atoms, 60 k-points): 13 min on 16 vCPUs (AMD EPYC).", "Our DFT code, HSE06 DFPT permittivity and Born charges with their ground state (8 atoms, 192 k-points, 256-point k-mesh for the field's response in a reduced basis, 24-point k-mesh for the exact exchange in that response): 30 min on 32 vCPUs (AMD EPYC).", "Together these used 20 vCPU-hours."]}}